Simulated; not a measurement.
{"formula": "Pb2CuPuO8", "space_group": "C2/m", "property": "electric field gradients and quadrupole couplings", "method": {"name": "r²SCAN+U (U = 3 eV on Cu)", "program": "dft", "known_error": "In our tests on 74 crystals, none a known magnet or with a U, 83 quadrupole couplings lay typically 10% from the measured ones, but small ones can be far off, and in four salts with nearly degenerate d orbitals Fe's Mössbauer splittings were mostly 1.6 to 3 times too large."}, "notes": ["The gradients are for atoms at rest. Vzz is the tensor's principal value of largest size. A coupling is the size of eQVzz/h, for the isotope's tabulated quadrupole moment Q (Stone, IAEA, INDC(NDS)-0833, 2021). A site's number counts its element's sites in the structure's order.", "Spin–orbit coupling is left out, which can move the gradients at and beside Pb and Pu. In our tests it moved some heavy elements' by next to nothing, and Bi's in Bi₂Se₃ by over half.", "We haven't compared a gradient at Pb with measurement, so the known error doesn't cover it.", "The gradients are those of the magnetic state, whose order, uneven filling of the orbitals or slight distortion can give a site a gradient or an asymmetry that the structure's symmetry forbids. Where it makes a site's atoms differ, the largest is given. An NQR line leaves out the hyperfine field of that order, which would split it.", "The remaining notes are on the crystal's structure and ground state.", "A partly filled 5f shell has several states in r²SCAN, and a calculation can end in one that is up to 0.1 eV per atom above the lowest, with another gap and another ranking of the magnetic orders.", "r²SCAN puts the filled 5f levels of plutonium too high and the empty ones too low, so the real gap may be much wider than r²SCAN's, as it was by 1.5 to 2 eV in our tests of three dioxides.", "r²SCAN+U can choose the wrong magnetic order, or give one to a crystal that really has none.", "Where Cu is beyond divalent, the gap and the moments can be false: r²SCAN with a U gave both to LaCuO₃, whose films are paramagnetic metals (Wang et al., arXiv:2504.07369, 2025)."], "caution": "Some of these results are doubtful; see the notes after them.", "structure": {"cell": {"a": 7.356, "b": 7.011, "c": 6.502, "beta": 96.38}, "sites": [["Pb", "4i", 0.4581, 0, 0.2374], ["Cu", "2a", 0, 0, 0], ["Pu", "2c", 0, 0, 0.5], ["O", "4g", 0, 0.296, 0], ["O", "4h", 0, 0.3102, 0.5], ["O", "4i", 0.1688, 0, 0.2424], ["O", "4i", 0.1992, 0, 0.6955]], "relaxed_in": "r²SCAN+U (U = 3 eV on Cu)", "starting_structure": "a calculated one from the Alexandria database"}, "values": {"sites": {"Pb": {"Vzz_1e21_V_per_m2": -19.0, "asymmetry": 0.93}, "Cu": {"Vzz_1e21_V_per_m2": -11.6, "asymmetry": 0.33, "Vzz_axis": "at 88° to its shortest bond (to O)", "isotope": "63Cu", "quadrupole_coupling_size_MHz": 62.0, "highest_NQR_line_MHz": 31.6}, "Pu": {"Vzz_1e21_V_per_m2": null}, "O1": {"Vzz_1e21_V_per_m2": -14.4, "asymmetry": 0.05, "isotope": "17O", "quadrupole_coupling_size_MHz": 8.92, "highest_NQR_line_MHz": 2.67}, "O2": {"Vzz_1e21_V_per_m2": -8.94, "asymmetry": 0.45, "isotope": "17O", "quadrupole_coupling_size_MHz": 5.53, "highest_NQR_line_MHz": 1.6}, "O3": {"Vzz_1e21_V_per_m2": -7.7, "asymmetry": 0.87, "isotope": "17O", "quadrupole_coupling_size_MHz": 4.77, "highest_NQR_line_MHz": 1.29}, "O4": {"Vzz_1e21_V_per_m2": 5.01, "asymmetry": 0.42, "isotope": "17O", "quadrupole_coupling_size_MHz": 3.1, "highest_NQR_line_MHz": 0.901}}}, "ground_state": {"method": "r²SCAN+U", "program": "dft", "energy_above_hull_meV_per_atom": 48, "magnetic_order": "antiferromagnetic"}, "notes_on_the_results": {"notes": ["In 10²¹ V/m², Vzz comes out as +101 (asymmetry 0.14) at Pu. That isn't given as a value, since the f shell may be partly filled, and this calculation can't be relied on for which of its orbitals are filled.", "By Löwdin's projections, Cu's d orbitals hold 9.26 electrons, and dxy + dx²−y² − (dxz + dyz)/2 − dz² is −0.61, with z along the axis of Vzz. These counts move charge from anions to cations, so they compare only between sites with like neighbours, and to about 0.03 electron. A positive imbalance makes Vzz more positive, but uneven p orbitals, which aren't counted, often outweigh it.", "Where the asymmetry is near 1, Vzz's sign and axis say little.", "The remaining notes are on the crystal's structure and ground state.", "The ground state's moments on plutonium are the spins alone, without the orbital moments that spin–orbit coupling brings. The real moments on plutonium, and their order, may be quite different, or they may vanish.", "The electrons with a U may settle in several states, and this is the lowest that a search found in this cell."]}, "run_times": {"this_property": ["r²SCAN+U single point with electric field gradients (24 atoms, 128 k-points, spin-polarised): 2.7 min on 16 vCPUs (Intel Xeon).", "r²SCAN+U single point (24 atoms, 128 k-points, spin-polarised): 4.6 min on 16 vCPUs (Intel Xeon).", "Together these used 1.9 vCPU-hours."]}}